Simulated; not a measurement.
{"formula": "Ba3Ga2N4", "space_group": "Pnna", "property": "band gap under pressure", "method": {"name": "r²SCAN, from cells of slightly less and more volume with the shape and atoms relaxed, at 0 K", "program": "dft", "known_error": "In our tests of r²SCAN on nine mostly stiff crystals without moments, the gap's dE/d ln V was on average 1.0 eV from the measured one and its dE/dP 7 meV per GPa, though a soft crystal's error per GPa can be many times that."}, "notes": ["The remaining notes are on the crystal's structure and ground state.", "The gap in r²SCAN is typically 20 to 30% too narrow, by our tests."], "structure": {"cell": {"a": 6.209, "b": 10.491, "c": 10.063}, "sites": [["Ba", "4c", 0.25, 0, 0.094], ["Ba", "8e", 0.1103, 0.1557, 0.413], ["Ga", "4c", 0.25, 0, 0.7701], ["Ga", "4d", 0.6638, 0.25, 0.25], ["N", "8e", 0.0217, 0.0963, 0.6716], ["N", "8e", 0.1406, 0.647, 0.6282]], "relaxed_in": "r²SCAN", "starting_structure": "a measured one from the Crystallography Open Database"}, "values": {"gap_slope_with_pressure_meV_per_GPa": 40.7, "gap_slope_with_log_volume_eV": -3.22, "least_direct_gap_slope_with_log_volume_eV": -3.87, "hydrostatic_bulk_modulus_GPa": 79.2}, "ground_state": {"method": "r²SCAN", "program": "dft", "energy_above_hull_meV_per_atom": 0, "band_gap_eV": 2.03, "magnetic_order": "none"}, "notes_on_the_results": {"notes": ["With 2% less and more volume (steps of 0.02 in ln V), and the shape and atoms relaxed, the pressure changes by +1.66 and −1.50 GPa, which is a bulk modulus of 79.2 GPa. Each 1% of volume changes a by 0.24%, b by 0.31% and c by 0.45%.", "The r²SCAN gap changes by +63 meV when squeezed and by −65 meV when stretched, so dE/d ln V is −3.22 eV and dE/dP is 40.7 meV per GPa.", "The least direct gap changes by +76 meV when squeezed and by −78 meV when stretched, so its dE/d ln V is −3.87 eV and its dE/dP is 48.9 meV per GPa."]}, "run_times": {"this_property": ["r²SCAN relaxation in a fixed cell, 6 runs (36 atoms, 60 k-points): from 25 s (2 steps) to 46 s (5 steps) on 16 vCPUs (AMD EPYC), summing to 3.4 min.", "r²SCAN single point with band energies, 3 runs (36 atoms, 16 k-points, bands at 69 k-points): 37 to 52 s each on 16 vCPUs (AMD EPYC), summing to 2.1 min.", "Together these used 87 vCPU-minutes."]}}